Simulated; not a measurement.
{"film": "hydrogenated amorphous silicon nitride (SiN:H) with 20% H", "gas": "HF", "method": "Plane-wave PAW DFT in VASP 6.6.1, at Γ, in fixed periodic cells with one neutral molecule or atom of the gas. The learned potential PET-MAD-S 1.6, with D3, proposed the sites and paths, and chose the optimiser's steps. Any structure here was then relaxed on r²SCAN+rVV10's own forces, with a cutoff of 400 eV and VASP's standard PAW datasets for most non-metals. Those settings also gave the vibrations, and leave multiple bonds such as N₂'s about 1% too long. Energies are single points at those structures, with more accurate datasets and a cutoff of 600 eV, in r²SCAN+rVV10, rev-vdW-DF2, PBE0-D3(BJ) and r²SCAN. The last lacks long-range dispersion, and any of them may prefer another site or path than the first's. Spin is assumed to be absent. Energies have no zero-point or thermal term, unless they say so.", "cells": "The film is modelled by 5 periodic cells, with no surface, which were chosen from 12 for a low energy and a wide gap. Each was built from chosen groups, with no dangling bond, by Wooten, Winer and Weaire's bond switching on our own rough springs, at a chosen 2.5 g/cm³, so its chemistry is assumed, and a deposited film has more defects. The learned potential PET-MAD-S 1.6 then relaxed each, with or without a brief anneal, and kept whichever of 40 or more local disturbances lowered it, and r²SCAN+rVV10 relaxed it to zero stress. Relaxing them left one twofold N, in the fourth. This case tried 5 of them, with their atoms relaxed again in VASP.", "check_against_measurements": "This case has no verdict of its own. r²SCAN+rVV10's medians, with zero-point energy, were compared with measurements by marks that were set beforehand. Plain, melt-quenched amorphous SiO₂ passes, against silica glass. For He, Ne, H₂, O₂, Ar and N₂ the barriers to diffusion are off by 0.11 eV (14%) on average, and the permeabilities, at 200 to 1,000 °C, by a factor of 5. With Kr too, the permeabilities' activation energies are off by 0.16 eV (19%). Ar's barriers are too high, and O₂'s and N₂'s too low. SiO₂ of ordinary density that was built by bond switching is too open: its permeabilities are about 30 times too high, and their activation energies just miss their mark of 25%. A looser set of four barriers to diffusion, whose real films may differ from these cells, is off by 44%, and misses its mark of 35%. He's in amorphous ZrSiO₄ is within 1%, and water's is too low by under 10% in SiO₂ and by about a quarter in porous SiCOH, but H₂'s in hydrogenated carbon is six times too high. Against membranes that probably have pores or defects, with no mark, the activation energies of He and H₂ in SiC:H are six to eight times too high, and in the most methylated SiCOH, He's is about 20% too high and CO₂'s a third of the measured one. So a deposited film may pass a gas far more easily than these cells do.", "known_errors": "These are of the barrier to permeation in r²SCAN+rVV10, with percentages of the values' mean size. A case's cells scatter by 0.42 eV (37%) on average, as a standard deviation, so a median of five is itself rough. In cells of 22 films, nearly all of light elements, eight k-points or single points in a second code (our DFT code) each moved it by under 0.01 eV (under 1%) on average. Relaxing at the final settings moved it by 0.02 eV (1%), mostly through one cell that fell by a fifth. In the learned potential, eight copies of the cell with one molecule lowered it by 0.04 eV (3%) on average, and by up to 0.12 eV, in the 20 that converged. A harder search from another seed gave the same value, to 0.03 eV, in 24 of 28 cells, a lower one in two, a higher one in one, and no path in one. ", "film_alone": {"atoms_in_a_cell": {"Si": 44, "N": 62, "H": 26}, "density_g_per_cm3": 2.52, "median_gap_at_Γ_eV": {"r²SCAN+rVV10": 4.0, "rev-vdW-DF2": 3.49, "PBE0-D3(BJ)": 5.73, "r²SCAN": 4.16}}, "definitions": "A cell's path is the lowest that was found on which the gas can go on without end, in any one direction, through the periodic film. A window is a narrow place between two voids, and a top is a maximum of the energy along a path. The barrier to permeation is the highest top's energy minus the free gas's, and is negative where the whole path lies below that. The barrier to diffusion is that top's energy minus the cell's lowest site's, for a gas that has come to equilibrium among the sites. The gas has to stay whole, with no new covalent bond, though it may bind to a metal's ion, and H₂O, NH₃, HF and H₂ to any cation. Nothing here includes pinholes, cracks, grain boundaries, pores wider than a cell or transport after a reaction, any of which can carry far more in a real film. The potential searched the windows, dropping any hop in which the gas reacts, and it alone shows that a path joins up. DFT converged those of its tops that could be the highest, and their rivals, and then relaxed to both sides of the highest. A ring is a loop of the film's bonds at that top. The gas is followed in straight lines from the top to the minima on both sides, and may cross the smallest ring well before or after the top, which counts only if that ring is still whole. A larger ring is also named if one was found around the gas at the top. A top's lowest vibration is taken for the one along the path, and is left out. The gas's vibrations are harmonic, with the film held. One whose force constant is negative or under 0.05 eV/Å² is listed as soft, and is raised to that wherever it's used. The film's strain energy is that of its atoms as they stand, with the gas taken away, minus the relaxed film's. Two of the film's atoms count as bonded up to 0.33 Å beyond their covalent radii's sum, but not a metal to a metal, Si or Ge, nor two cations that only share an edge. A bond is listed as broken or made only if their distance also changes by more than 0.5 Å.", "cells_with_a_value": 3, "doubts": ["Some of these results are doubtful; see the notes after them."], "median_barrier_to_permeation_eV": {"r²SCAN+rVV10": 0.19, "rev-vdW-DF2": 0.33, "PBE0-D3(BJ)": 0.28, "r²SCAN": 0.35}, "methods_with_dispersion_agree_on_that": {"on_the_sign": true, "spread_eV": 0.14, "as_a_percent_of_r²SCAN+rVV10's": 74}, "median_barrier_to_diffusion_eV": {"r²SCAN+rVV10": 0.98, "rev-vdW-DF2": 1.04, "PBE0-D3(BJ)": 0.96, "r²SCAN": 0.97}, "r²SCAN+rVV10's_medians_with_the_gas's_zero-point_energy_eV": {"permeation": 0.24, "diffusion": 0.96}, "rough_permeability": {"about": "By transition-state theory at each cell's highest top alone: (kT/h) × (q_top/q_gas) × exp(−E/kT) × L²/(3V) ÷ RT. E is the barrier to permeation with no zero-point energy, L the path's repeat and V the cell's volume. q_top is the partition function of the gas's vibrations there, less the lowest, and q_gas the free ideal gas's in a unit volume, both from the bottoms of their wells. Every method takes r²SCAN+rVV10's vibrations. For a dilute gas, the flux through a film is this times the difference in pressure, divided by the thickness. It leaves out other paths and tops, tunnelling, the film's own motion and any change in the film on heating. It's therefore uncertain by a power of ten at best, and by many where the barrier is high, the film is cold or the cells differ. At 25 °C the median cell's lowest site would be half full at about 1e-1 Pa, above which the gas isn't dilute and this may not hold.", "median_log10_of_mol_per_m_s_Pa": {"25 °C": {"r²SCAN+rVV10": -18.8, "rev-vdW-DF2": -21.2, "PBE0-D3(BJ)": -20.3, "r²SCAN": -21.6}, "200 °C": {"r²SCAN+rVV10": -17.6, "rev-vdW-DF2": -19.1, "PBE0-D3(BJ)": -18.6, "r²SCAN": -19.4}, "400 °C": {"r²SCAN+rVV10": -17.0, "rev-vdW-DF2": -18.1, "PBE0-D3(BJ)": -17.7, "r²SCAN": -18.2}}, "r²SCAN+rVV10's_in_each_cell": {"25 °C": [-18.8, -52.6, -13.9], "200 °C": [-17.6, -38.9, -14.5], "400 °C": [-17.0, -31.9, -14.8]}}, "by_cell": {"cell 1": {"search": "The potential tried 71 windows and relaxed 21 hops among 57 sites, in 18,528 force calls. The path repeats after 11.0 Å. DFT was run at 4 of its 13 tops, and at 0 of rival paths.", "highest_top": {"energy_above_the_free_gas_eV": {"r²SCAN+rVV10": 0.19, "rev-vdW-DF2": 0.33, "PBE0-D3(BJ)": 0.28, "r²SCAN": 0.35}, "r²SCAN+rVV10": {"it_is": "a converged saddle", "zero-point_energy_above_the_free_gas's_eV": 0.05, "gas's_wavenumbers_per_cm": [200, 460, 1180, 1260, 1790], "gas's_bonds_Å": [1.058], "nearest_contacts_Å": "H···N 1.31, H···H 1.85, F···H 2.09, F···H 2.15, F···H 2.22, H···H 2.26", "gas's_Bader_charge": -0.15, "from_its_centre_to_the_untouched_film's_nearest_atom_Å": 1.42, "film's_largest_move_Å": "H 1.46", "film's_strain_energy_eV": 0.55, "film's_bonds_changed": "none", "gas's_atoms_from_its_centre_Å": "F -0.03 0.00 0.05; H 0.51 -0.03 -0.87", "film's_atoms_within_4_Å_of_that_centre": "H 1.19 1.09 1.35; H -0.99 1.09 1.63; H -0.84 -1.13 1.78; N 1.46 0.02 -1.76; H -1.32 1.11 -1.58; H 1.56 1.02 -1.96; Si 0.23 -0.60 2.63; N 1.26 0.73 2.29; N -2.68 -0.54 0.10; Si -2.37 0.69 1.43; Si -2.51 0.26 -1.44; Si 2.76 -0.61 -0.75; N 2.20 -2.00 0.06; N 3.38 0.64 0.21; Si 1.48 -0.83 -3.28; N 1.34 -1.92 2.86; H -1.99 3.04 -1.15; N -2.57 -0.82 -2.76; N -3.11 2.16 0.84; H 0.67 -3.79 0.64; Si 2.61 -2.33 1.76; Si 1.88 -3.24 -1.19"}}, "barrier_to_diffusion_eV": {"r²SCAN+rVV10": 0.98, "rev-vdW-DF2": 1.04, "PBE0-D3(BJ)": 0.96, "r²SCAN": 0.97}, "the_step_across_that_top_in_r²SCAN+rVV10": {"gas's_move_Å": 3.8, "film's_largest_move_Å": 0.8, "smallest_ring_found_that_the_gas_passes_through": "Si₈N₈", "top_above_the_minima_on_its_two_sides,_at_the_relaxations'_settings_eV": [0.47, 0.51]}}, "cell 4": {"search": "The potential tried 71 windows and relaxed 12 hops among 42 sites, in 16,604 force calls. The path repeats after 11.2 Å. DFT was run at 1 of its 7 tops, and at 0 of rival paths.", "highest_top": {"energy_above_the_free_gas_eV": {"r²SCAN+rVV10": 2.19, "rev-vdW-DF2": 2.37, "PBE0-D3(BJ)": 2.26, "r²SCAN": 2.35}, "r²SCAN+rVV10": {"it_is": "a converged saddle", "zero-point_energy_above_the_free_gas's_eV": 0.04, "gas's_wavenumbers_per_cm": [250, 420, 720, 1030, 2400], "gas's_bonds_Å": [1.013], "nearest_contacts_Å": "H···H 1.09, F···H 1.95, H···Si 2.01, H···H 2.43, F···N 2.48, F···Si 2.52", "gas's_Bader_charge": -0.17, "from_its_centre_to_the_untouched_film's_nearest_atom_Å": 0.88, "film's_largest_move_Å": "H 1.24", "film's_strain_energy_eV": 1.7, "film's_bonds_changed": "none", "gas's_atoms_from_its_centre_Å": "F 0.04 0.02 0.02; H -0.78 -0.44 -0.35", "film's_atoms_within_4_Å_of_that_centre": "H 1.86 -0.33 0.62; H -1.66 -1.07 -0.28; Si -1.56 -1.36 1.26; N 0.63 2.34 -0.63; Si 2.48 0.04 -0.60; H 1.24 -0.42 2.24; H -1.29 1.17 -2.11; N -2.00 1.90 0.10; Si -1.02 2.34 -1.23; N -0.24 -2.40 1.59; N -1.89 -0.05 2.34; Si -1.83 1.61 1.77; Si 0.92 2.70 1.09; N 2.07 0.39 -2.21; Si 1.39 -1.87 2.12; Si 1.55 2.01 -2.09; N -0.39 2.37 2.32; N 2.27 2.01 2.02; H 1.12 -3.47 -0.48; N 3.40 1.44 -0.13; H -0.05 1.39 -3.57; N 2.68 -2.54 1.09; N -3.12 -2.03 1.14; N 3.62 -1.16 -1.05"}}, "barrier_to_diffusion_eV": {"r²SCAN+rVV10": 3.12, "rev-vdW-DF2": 3.26, "PBE0-D3(BJ)": 3.11, "r²SCAN": 3.12}, "the_step_across_that_top_in_r²SCAN+rVV10": {"gas's_move_Å": 3.8, "film's_largest_move_Å": 0.6, "smallest_ring_found_that_the_gas_passes_through": "Si₇N₇", "top_above_the_minima_on_its_two_sides,_at_the_relaxations'_settings_eV": [2.62, 0.56]}}, "cell 5": {"search": "The potential tried 76 windows and relaxed 79 hops among 45 sites, in 47,324 force calls. The path repeats after 11.3 Å. DFT was run at 4 of its 7 tops, and at 1 of rival paths.", "highest_top": {"energy_above_the_free_gas_eV": {"r²SCAN+rVV10": -0.1, "rev-vdW-DF2": 0.07, "PBE0-D3(BJ)": -0.04, "r²SCAN": 0.04}, "r²SCAN+rVV10": {"it_is": "a converged saddle", "zero-point_energy_above_the_free_gas's_eV": 0.04, "gas's_wavenumbers_per_cm": [240, 370, 1140, 1240, 1810], "gas's_bonds_Å": [1.047], "nearest_contacts_Å": "H···N 1.40, H···H 1.77, F···H 1.82, F···H 2.03, F···H 2.14, H···Si 2.38", "gas's_Bader_charge": -0.13, "from_its_centre_to_the_untouched_film's_nearest_atom_Å": 1.58, "film's_largest_move_Å": "H 1.11", "film's_strain_energy_eV": 0.48, "film's_bonds_changed": "none", "gas's_atoms_from_its_centre_Å": "F -0.03 0.04 -0.02; H 0.62 -0.67 0.40", "film's_atoms_within_4_Å_of_that_centre": "H -0.65 -1.21 -1.19; H 1.05 1.45 0.95; H -2.00 0.83 0.26; N 1.77 -1.42 0.70; H 0.33 2.41 -0.49; H 1.96 -1.61 -0.29; N -0.36 -1.90 -1.90; N 1.94 1.30 1.44; N -0.36 2.84 0.14; Si -1.86 2.19 -0.24; Si 2.84 -0.08 1.06; H 1.22 1.60 -2.51; H 2.42 2.06 -0.93; N -2.15 2.13 -1.99; Si 0.02 -3.50 -1.29; Si -0.38 -1.24 -3.55; Si 1.75 -3.10 1.31; N 0.73 2.37 -2.96; H -2.98 -2.33 0.82; N 3.92 0.07 -0.29; H 0.14 2.83 2.78"}}, "barrier_to_diffusion_eV": {"r²SCAN+rVV10": 0.6, "rev-vdW-DF2": 0.72, "PBE0-D3(BJ)": 0.56, "r²SCAN": 0.58}, "the_step_across_that_top_in_r²SCAN+rVV10": {"gas's_move_Å": 3.7, "film's_largest_move_Å": 1.2, "smallest_ring_found_that_the_gas_passes_through": "Si₉N₉", "top_above_the_minima_on_its_two_sides,_at_the_relaxations'_settings_eV": [0.52, 0.12]}}}, "notes_on_the_results": {"doubts": ["The gas broke up or bonded to the film in 189 of the learned potential's 986 relaxations to a site, and in r²SCAN+rVV10's runs at 9 of 31 sites and tops. Those runs are left out. Many starts force it into tight places, so that share isn't a likelihood. Such a reaction could hold it more tightly, or carry it through in another form. A path also has to go round any hop in which it reacts, which can make the barrier far higher.", "There is no value in cell 2. r²SCAN+rVV10 was run at 2 of the proposed tops, which left no path whose highest top it had converged. The gas reacted at 2.", "There is no value in cell 3. The learned potential found no endless path on which the gas that it was shown stays whole, so DFT had none to try.", "A cell with no path may be one of the higher ones, which would leave the medians too low.", "In cell 1, r²SCAN+rVV10 confirmed no saddle at 1 of the path's tops, and slid well aside and below the proposal there, so the value may be too low."]}, "run_times": ["r²SCAN+rVV10 relaxation and vibrations of the free gas, in VASP (2 atoms): 341 s on 16 vCPUs (Intel Xeon).", "single points in r²SCAN+rVV10, then rev-vdW-DF2, then r²SCAN, then PBE0-D3(BJ), in VASP, 14 runs (2 to 134 atoms): 238 to 2,034 s each on 16 vCPUs (AMD EPYC, Intel Xeon).", "r²SCAN+rVV10 relaxation of the film alone, in VASP, 6 runs (132 atoms): 137 to 659 s each on 16 vCPUs (AMD EPYC, Intel Xeon).", "the search for sites and paths with the learned potential PET-MAD-S 1.6, 5 runs (134 atoms): 1,358 to 7,279 s each on 16 vCPUs (AMD EPYC, Intel Xeon).", "r²SCAN+rVV10 relaxation of the gas at a site, in VASP, 19 runs (134 atoms): 133 to 575 s each on 16 vCPUs (AMD EPYC, Intel Xeon).", "r²SCAN+rVV10 search for the saddle at a top, in VASP, 12 runs (134 atoms): 299 to 1,405 s each on 16 vCPUs (AMD EPYC, Intel Xeon).", "r²SCAN+rVV10 relaxations from both sides of the highest top, in VASP, 3 runs (134 atoms): 994 to 2,212 s each on 16 vCPUs (AMD EPYC, Intel Xeon).", "single points in r²SCAN+rVV10, in VASP, 8 runs (132 atoms): 211 to 404 s each on 16 vCPUs (AMD EPYC, Intel Xeon).", "r²SCAN+rVV10 vibrations of the gas in the held film, in VASP, 8 runs (134 atoms): 493 to 1,200 s each on 16 vCPUs (AMD EPYC, Intel Xeon)."]}